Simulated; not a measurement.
{"property": "migration barrier of a dopant or an impurity", "host": "InGaZnO4", "host_structure": "ordered crystalline", "guest": "Ar", "defect": "interstitial Ar", "charge": 0, "unpaired_electrons": 0, "choice_of_charge": "Only this charge was tried. It needn't be the stable one at a given Fermi level.", "definition": "The highest point of the lowest path that was found on which the guest can travel without end in at least one direction, counted from the defect's lowest form (a form is a relaxed local minimum), at a fixed charge and spin. As for diffusion in equilibrium, the path needn't pass through that form, though a guest that starts there has to get out of it first. The guest may take a host atom's site while that atom stays beside it (within 3.3 Å for the lowest form, unless the path has a lower one, and about 4.6 Å on the way, or 0.3 Å more in the larger cell). It leaves out the energy to form the defect, and any trapping at others.", "method": "Plane-wave PAW DFT in our DFT code, on the host's r²SCAN lattice, with the supercell fixed and all atoms free. Forms were relaxed from many starts and joined by climbing-image elastic bands, in r²SCAN at 420 eV, in 84 sites with one mean-value k-point. The search then went on from its low forms and hops in 252 sites with one mean-value k-point. In all it took 165 relaxations and 172 bands in r²SCAN. r²SCAN's barrier is from single points on the deciding structures, at 520 eV with 2×2×2 k-points. HSE06's adds to each of those the change from r²SCAN to HSE06 in the 84-site cell, where both relaxed the forms and the bands. HSE06 had no search of its own. The barrier has no spin polarisation. Single points at 420 eV, with the searches' k-points, then tested the lowest form and the highest saddle against r²SCAN's triplet and, if that lay under 2.5 eV above, against a start with opposite spins. Warnings about magnetism can come from those. There is no zero-point, thermal, spin–orbit or added dispersion term.", "known_errors": "Against measured barriers of interstitials, r²SCAN missed 13 in covalent semiconductors, mostly silicon, by 0.11 eV on average (at worst 0.75 too low); 5 of H, Li and He in TiO₂, SnO₂ and In₂O₃ by 0.42 eV on average (at worst 1.15 too low); and 10 loosely measured ones, most in nitrides, by 0.43 eV on average (at worst 1.15 too low). HSE06 did about as well. None was of a halogen or in HfO₂, ZrO₂ or Al₂O₃, and a measured barrier can include trapping or be along a harder direction. The search can miss a lower form or path. A second one, with other random starts and twice the effort, moved 3 of 97 barriers by over 0.1 eV. VASP, on the same structures, came within 0.02 eV of 18 r²SCAN barriers of closed-shell defects in hosts with a gap, on average, and 0.11 at worst.", "migration_barrier_eV": {"r2SCAN": 0.68, "HSE06": 0.56}, "r2SCAN_barrier_is_for_travel": "along [0 1 0]", "directions": {"about": "These are r²SCAN's as relaxed, and those by extent count from form A. Directions and planes are in the conventional cell, and stand for their equivalents, which together may span more dimensions than one path does. All but the lowest had a lighter search, and so are upper bounds.", "r2SCAN_barriers_by_extent_of_travel_eV": {"along [0 1 0]": 0.68, "within the (0 0 1) plane": 1.34, "in all three dimensions": 3.37}}, "path": {"about": "Structures and energies here are r²SCAN's as relaxed, before the final single points, and energies count from form A. A letter stands for all of a form's copies by symmetry, and a hop may be taken either way. Up to five of the lowest forms are listed, with those on the path. Other atoms than those named may lie well off their sites.", "forms": {"A": {"r2SCAN_energy_eV": 0.0, "is": "Ar 0.9 Å from a site of O, with a displaced O atom 2.5 Å from it. Nearest to the guest are 2 Zn at 2.35 to 2.54 Å, 4 O at 2.47 to 2.72 Å and 2 Ga at 2.76 to 2.90 Å."}, "B": {"r2SCAN_energy_eV": 0.07, "is": "Ar 0.8 Å from a site of O, with a displaced O atom 2.5 Å from it. Nearest to the guest are 1 Zn at 2.35 Å, 5 O at 2.48 to 2.82 Å, 1 Zn at 2.64 Å and 2 Ga at 2.73 Å."}, "C": {"r2SCAN_energy_eV": 0.36, "is": "Ar 0.8 Å from a site of Zn, with a displaced Zn atom 2.7 Å from it. Nearest to the guest are 3 O at 2.51 to 2.52 Å, 2 Zn at 2.69 to 2.73 Å, 4 O at 2.81 to 3.11 Å and 1 Ga at 2.86 Å."}, "D": {"r2SCAN_energy_eV": 0.5, "is": "Ar 0.9 Å from a site of Zn, with a displaced Zn atom 2.7 Å from it. Nearest to the guest are 4 O at 2.63 to 2.69 Å, 2 Zn at 2.71 to 2.74 Å, 1 O at 2.89 Å, 2 Ga at 2.95 to 2.96 Å, 1 O at 3.19 Å, 1 In at 3.24 Å and at least 1 Ga at 3.26 Å."}, "E": {"r2SCAN_energy_eV": 0.51, "is": "Ar between the sites. Nearest to the guest are 2 Zn at 2.31 to 2.34 Å, 6 O at 2.40 to 2.80 Å and 1 Ga at 2.69 Å."}}, "hops": [{"hop": 1, "between": ["A", "B"], "largest_moves": "Ar by 2.5 Å, O by 1.7 Å, O by 1.7 Å, Zn by 1.3 Å and Zn by 1.2 Å", "r2SCAN_energies_along_it_eV": [0.0, 0.46, 0.54, 0.6, 0.66, 0.68, 0.66, 0.55, 0.2, 0.07]}, {"hop": 2, "between": ["B", "B"], "largest_moves": "Ar by 3.3 Å, O by 1.6 Å, O by 1.6 Å, Zn by 1.2 Å and Zn by 1.2 Å", "r2SCAN_energies_along_it_eV": [0.07, 0.26, 0.6, 0.66, 0.67, 0.68, 0.64, 0.6, 0.17, 0.07], "is_the_highest": true}], "a_sequence_of_hops_that_repeats": [1, 2, 1], "at_the_highest_saddle": "Nearest to the guest are 2 Zn at 2.27 to 2.35 Å, 1 Ga at 2.36 Å and 6 O at 2.39 to 2.78 Å."}, "r2SCAN_as_relaxed_by_sites_in_the_supercell_eV": {"84": 0.66, "252": 0.68, "84, for the larger cell's form and saddle": 0.66}, "structures": {"about": "The cells are the host's r²SCAN ones. The atoms are those within 4.5 Å of the guest, in Å from it, as r²SCAN relaxed them. The saddle needn't lie beside the lowest form.", "space_group": "P2/m (10)", "conventional_cell_ang": [[5.758, 0.0, 0.0], [0.0, 3.296, 0.0], [-2.003, 0.0, 8.598]], "supercell_ang": [[7.76, 9.887, -8.598], [7.76, -9.887, -8.598], [-9.513, 9.887, -8.598]], "lowest_form": ["Ar 0.00 0.00 0.00", "Zn 0.74 -2.11 -0.70", "O -1.55 1.91 -0.25", "Zn 0.29 2.50 -0.30", "O 0.14 -1.19 2.36", "O 2.35 -1.36 0.07", "O 0.34 -1.30 -2.37", "Ga -0.75 0.46 2.62", "Ga -2.83 0.62 -0.17", "O 0.15 2.04 2.15", "O -0.71 -2.92 0.21", "O 2.22 2.09 0.04", "O 0.35 2.09 -2.26", "Ga 3.12 0.40 -0.15", "O -2.48 0.42 1.98", "In -0.69 0.44 -3.22", "O -2.67 0.38 -2.13", "Zn 2.13 -1.27 2.43", "O -3.49 -1.16 0.06", "O 3.11 0.39 2.00", "O 3.12 0.39 -2.09", "Ga -0.73 -2.85 2.37", "Ga -2.57 -2.82 -0.14", "Zn 2.11 2.05 2.43", "O -0.64 4.09 0.34", "In 2.24 -1.23 -3.36", "O -2.56 -2.84 2.00", "Ga -2.51 3.53 -0.08", "O -2.56 -2.86 -2.08", "Ga 3.29 -2.97 -0.11", "In 2.22 2.07 -3.23", "O -3.93 2.10 0.24", "Zn -3.58 -1.18 2.41", "Ga -0.70 3.76 2.32", "In -0.69 -2.90 -3.36"], "highest_saddle": ["Ar 0.00 0.00 0.00", "Zn 1.70 -1.51 0.03", "Zn 1.25 1.98 -0.12", "Ga -2.33 0.30 -0.23", "O -1.79 -1.48 -0.58", "O 2.36 0.26 -0.48", "O -1.38 1.97 -0.43", "O 1.00 -1.49 1.88", "O -2.06 0.23 1.74", "O 0.94 1.88 1.82", "O 1.08 -1.43 -2.27", "O 1.07 1.87 -2.26", "Zn -1.08 -1.45 -2.55", "O -2.10 0.30 -2.39", "Ga 2.04 0.21 -2.59", "In -1.02 -1.43 2.85", "Zn -1.01 1.93 -2.59", "In 1.91 0.22 2.92", "In -1.03 1.88 2.81", "Ga -2.13 -3.18 -0.14", "O 2.11 -3.24 -0.47", "O -0.06 0.22 3.93", "O -1.97 -3.10 1.78", "Ga 4.13 0.25 -0.11", "O -4.13 0.28 -0.54", "Ga -2.07 3.62 -0.17", "O 2.06 3.66 -0.48", "O 3.91 0.22 1.80", "O -2.00 3.57 1.77", "Ga 1.97 -3.08 -2.62"]}, "warnings_in_any_run_including_those_set_aside": {"cutoff_below_recommended": "The cutoff of 420 eV is below the recommended 510 eV.", "neb_end_point": "The first end point is at least 0.501 eV higher than another geometry on the same side of the energy maximum, so the barrier from this end point is underestimated.", "barrier_in_doubt": "The path is highest at an end point, so it has no barrier, to the accuracy of force_tolerance.", "lost_moment": "An atom or the cell lost its initial magnetic moment."}, "run_times": ["a first look at one charge, with several r²SCAN relaxations side by side, in our DFT code (85 atoms): 154 s on 16 vCPUs (AMD EPYC).", "a stretch of the search, which is many r²SCAN relaxations and elastic bands, in our DFT code, 8 runs (85 to 253 atoms): 427 to 6,904 s each on 16 vCPUs (AMD EPYC).", "r²SCAN single point, in our DFT code, 2 runs (85 atoms): 17 to 27 s each on 16 vCPUs (AMD EPYC).", "r²SCAN single point, at the higher cutoff and on the finer mesh, in our DFT code, 6 runs (253 atoms): 289 to 339 s each on 16 vCPUs (AMD EPYC).", "relaxations in r²SCAN and then in HSE06, in our DFT code, 2 runs (85 atoms): 100 to 117 s each on 16 vCPUs (AMD EPYC).", "elastic bands in r²SCAN and then in HSE06, with their ends' relaxations, in our DFT code, 4 runs (85 atoms): 551 to 917 s each on 16 vCPUs (AMD EPYC).", "HSE06 single point, in our DFT code (85 atoms): 92 s on 16 vCPUs (AMD EPYC).", "r²SCAN single points that test a closed shell against spin-polarised states, in our DFT code, 3 runs (85 to 253 atoms): 50 to 800 s each on 16 vCPUs (AMD EPYC)."]}